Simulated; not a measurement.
{"formula": "Ti5Fe4Co", "space_group": "P4/mmm", "property": "electric field gradients and quadrupole couplings", "method": {"name": "r²SCAN", "program": "dft", "known_error": "In our tests on 74 crystals, none a known magnet or with a U, 83 quadrupole couplings lay typically 10% from the measured ones, but small ones can be far off, and in four salts with nearly degenerate d orbitals Fe's Mössbauer splittings were mostly 1.6 to 3 times too large."}, "notes": ["The gradients are for atoms at rest. Vzz is the tensor's principal value of largest size. A coupling is the size of eQVzz/h, for the isotope's tabulated quadrupole moment Q (Stone, IAEA, INDC(NDS)-0833, 2021). A site's number counts its element's sites in the structure's order.", "The gradients are those of the magnetic state, whose order, uneven filling of the orbitals or slight distortion can give a site a gradient or an asymmetry that the structure's symmetry forbids. Where it makes a site's atoms differ, the largest is given. An NQR line leaves out the hyperfine field of that order, which would split it.", "The remaining notes are on the crystal's structure and ground state.", "r²SCAN puts the magnetic metals Cr, Fe and Co too low in energy beside many of their compounds, so one that has been made can seem unstable, most of all where that element is among its competing phases.", "r²SCAN can give a metal moments that are too large, or that the real one lacks, and can choose the wrong order."], "caution": "The crystal's structure or ground state is in some doubt; see the notes after the results.", "values": {"sites": {"Ti1": {"Vzz_1e21_V_per_m2": -0.2, "asymmetry": 0.0, "isotope": "49Ti", "quadrupole_coupling_size_MHz": 1.2, "highest_NQR_line_MHz": 0.257}, "Ti2": {"Vzz_1e21_V_per_m2": -0.22, "asymmetry": 0.0, "isotope": "49Ti", "quadrupole_coupling_size_MHz": 1.31, "highest_NQR_line_MHz": 0.28}, "Ti3": {"Vzz_1e21_V_per_m2": -0.24, "asymmetry": 0.0, "isotope": "49Ti", "quadrupole_coupling_size_MHz": 1.42, "highest_NQR_line_MHz": 0.304}, "Fe1": {"Vzz_1e21_V_per_m2": -0.33, "asymmetry": 0.0}, "Fe2": {"Vzz_1e21_V_per_m2": -0.14, "asymmetry": 0.0}, "Co": {"Vzz_1e21_V_per_m2": -0.18, "asymmetry": 0.0, "Vzz_axis": "along c", "isotope": "59Co", "quadrupole_coupling_size_MHz": 1.84, "highest_NQR_line_MHz": 0.394}}}, "structure": {"cell": {"a": 2.946, "c": 14.914}, "sites": [["Ti", "1a", 0, 0, 0], ["Ti", "2g", 0, 0, 0.1983], ["Ti", "2g", 0, 0, 0.3972], ["Fe", "2h", 0.5, 0.5, 0.099], ["Fe", "2h", 0.5, 0.5, 0.2986], ["Co", "1d", 0.5, 0.5, 0.5]], "relaxed_in": "r²SCAN", "starting_structure": "a calculated one from the Alexandria database"}, "ground_state": {"method": "r²SCAN", "program": "dft", "energy_above_hull_meV_per_atom": 10, "magnetic_order": "ferromagnetic", "kind_of_order_is_decided_in_this_method": false}, "notes_on_the_results": {"notes": ["By Löwdin's projections, Co's d orbitals hold 7.81 electrons, and dxy + dx²−y² − (dxz + dyz)/2 − dz² is 0.00, with z along the axis of Vzz. These counts move charge from anions to cations, so they compare only between sites with like neighbours, and to about 0.03 electron. A positive imbalance makes Vzz more positive, but uneven p orbitals, which aren't counted, often outweigh it.", "At Ti1, Ti2, Ti3, Fe1 and Fe2, a coarser mesh of k-points may change the gradient by up to a quarter, or by 0.04 × 10²¹ V/m² where it is small.", "The remaining notes are on the crystal's structure and ground state.", "The magnetic order is undecided, since the lowest states are too close to rank with confidence."]}, "run_times": {"this_property": ["r²SCAN single point with electric field gradients, 2 runs (10 atoms, spin-polarised): 90 s (1,350 k-points) and 3.8 min (3,136 k-points) on 16 vCPUs (AMD EPYC).", "r²SCAN single point (10 atoms, 676 k-points, spin-polarised): 2.9 min on 4 vCPUs (AMD EPYC).", "Together these used 96 vCPU-minutes."]}}